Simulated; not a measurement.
{"formula": "Na4Au2AsP", "space_group": "Amm2", "property": "refractive index and optical absorption", "method": {"name": "r²SCAN by independent particles, moved to HSE06's gap, without excitons, local fields, phonons or spin–orbit coupling", "program": "dft", "known_error": "In our tests on 54 crystals with direct gaps over 1.2 eV, it missed the refractive index measured below the gap by 3% on average, while Abbe numbers were about a quarter too high, and absorption near the edge was often only half the measured."}, "notes": ["If p, d or f levels of Au form a band edge, spin–orbit coupling mixes them, which can brighten a weak or forbidden transition, though not one that parity forbids, and can shrink the spread between polarisations.", "Coordinates of k are in the reciprocal axes of the conventional cell.", "The remaining notes are on the crystal's structure and ground state.", "With spin–orbit coupling a gap in r²SCAN is usually too narrow, so it needn't be nearer the real one than the gap without."], "caution": "Some of these results are doubtful; see the notes after them.", "values": {"refractive_index_at_long_wavelengths": 3.37, "electronic_permittivity": 11.8, "refractive_index_at_589_nm": 2.72, "refractive_index_at_589_nm_by_polarisation": {"along a": 1.49, "along b": 2.91, "along c": 3.76}, "birefringence_at_long_wavelengths": 1.584, "birefringence_at_589_nm": 2.277, "abbe_number": null, "onset_of_direct_absorption_at_1_per_μm_eV": 1.05, "onset_above_band_gap_eV": 0.27, "onset_of_direct_absorption_at_10_per_μm_eV": 1.32, "direct_absorption_at_589_nm_per_μm": 23, "efficiency_of_an_ideal_solar_cell_0.5_μm_thick_by_direct_absorption_percent": 22.5}, "structure": {"cell": {"a": 5.741, "b": 8.718, "c": 6.989}, "sites": [["Na", "4d", 0, 0.1789, 0], ["Na", "4e", 0.5, 0.1787, 0.3002], ["Au", "4c", 0.25, 0, 0.6603], ["As", "2a", 0, 0, 0.3642], ["P", "2b", 0.5, 0, 0.9346]], "relaxed_in": "r²SCAN", "starting_structure": "a calculated one from the Open Quantum Materials Database"}, "ground_state": {"method": "r²SCAN", "program": "dft", "energy_above_hull_meV_per_atom": 0, "magnetic_order": "none"}, "notes_on_the_results": {"notes": ["Every transition is moved up by 0.22 eV, which makes the least direct gap 0.81 eV, as in HSE06. The band gap in HSE06 is 0.78 eV, and without phonons nothing is absorbed between the two.", "The transition across r²SCAN's least direct gap, at the zone-boundary point k = (0, 1, 0), is weak: its Kane energy 2|p|²/m is 0.65 eV, as a mean over polarisations (0.00 along a, 1.9 along b and 0.00 along c). The first transition at that point whose mean Kane energy is 1 eV or more lies 0.29 eV higher.", "Some polarisation reaches 1 per μm at 0.85 eV, and at 1.43 eV all of them do, a spread of 0.58 eV. By axis, it is first reached at 1.06 eV along a, 0.85 eV along b and 1.43 eV along c.", "Up to 8 eV, the mean ε₂, smoothed by 0.1 eV, has peaks of 17 at 1.5 eV and 12 at 3.3 eV.", "Light of 589 nm lies above the direct gap, so the index there is the real part of a complex one, which we haven't tested and which can change fast with the wavelength. The mean index rises by 0.5791 from 656 to 486 nm, for an Abbe number of 3.0, which doesn't count, since the crystal absorbs at or near those wavelengths.", "The mean indices, the absorption, its onsets and the efficiency are from n and k averaged over the three principal polarisations, whose permittivities are the eigenvalues of the complex tensor. The electronic permittivity is the mean of those eigenvalues in the static limit, and so needn't be the mean index squared. At 589 nm the three polarisations have indices of 1.49, 2.91 and 3.76, and coefficients 4πk/λ of 48, 5.5 and 15 per μm. Where the polarisations differ much, a real film or powder can be far from their mean, depending on its grains' size and orientation. Strong transitions at lower photon energies push at least one polarisation's ε₁ near or below zero there. Local fields and those transitions' lifetimes would move and weaken that resonance, so the values at this wavelength are only rough.", "Sunlight (AM1.5G) offers 55.5 mA/cm² above the band gap of 0.78 eV, of which a film 500 nm thick on a mirror, with no reflection at its front, absorbs 49.0. With only the radiative loss of a perfect absorber with that gap, a film's efficiency would be 22.5%.", "Spin–orbit coupling, which is left out, narrows the least direct gap by 0.09 eV, and may move the onsets by as much.", "The onsets share the error of HSE06's gap. In our tests on 27 semiconductors to which it gave under 1 eV, HSE06 missed the measured gap by 0.2 eV on average.", "The remaining notes are on the crystal's structure and ground state.", "At its size, the gap in r²SCAN is typically 20 to 40% too narrow, by our tests, and can be under half the real one."]}, "run_times": {"this_property": ["HSE06 single point with band energies (8 atoms, 105 k-points, bands at 4 k-points): 14 s on 16 vCPUs (AMD EPYC).", "r²SCAN single point with independent-particle optics (8 atoms, 192 k-points, 96-point k-mesh for the optics, 81 bands, k·p interpolation between the k-points): 45 s on 4 vCPUs (Intel Xeon).", "r²SCAN single point with independent-particle optics (8 atoms, 192 k-points, 1 k-point for the optics, 13 empty bands): 22 s on 4 vCPUs (Intel Xeon).", "Together these used 8.2 vCPU-minutes."]}}